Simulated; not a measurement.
{"formula": "C4H12Cl4S2Zr", "space_group": "Cc", "property": "band gap", "method": {"name": "HSE06, without phonons or spin–orbit coupling, but for the values that name the coupling", "program": "dft", "known_error": "In our tests on crystals of molecules or rare-gas atoms, HSE06's gap was 2 to 4.6 eV narrower than our G₀W₀'s and 3.8 narrower than one measured band gap, though 0.3 above one edge of absorption."}, "values": {"band_gap_eV": 4.33, "gap_type": "direct", "valence_top_at": "Γ", "conduction_bottom_at": "Γ", "least_direct_gap_eV": 4.33, "band_gap_with_spin_orbit_eV": 4.32}, "structure": {"cell": {"a": 6.327, "b": 25.564, "c": 8.367, "beta": 107.01}, "sites": [["Zr", "4a", 0.003, 0.1075, 0.0025], ["C", "4a", 0.0061, 0.2522, 0.0778], ["C", "4a", 0.0046, 0.4405, 0.173], ["C", "4a", 0.2085, 0.2985, 0.705], ["C", "4a", 0.3411, 0.4128, 0.0447], ["H", "4a", 0.1416, 0.2388, 0.1831], ["H", "4a", 0.0901, 0.477, 0.2183], ["H", "4a", 0.1471, 0.2597, 0.7214], ["H", "4a", 0.0772, 0.3273, 0.6869], ["H", "4a", 0.0654, 0.26, -0.0294], ["H", "4a", 0.2237, 0.4128, 0.92], ["H", "4a", 0.3477, 0.3089, 0.8123], ["H", "4a", 0.4096, 0.056, 0.5421], ["H", "4a", 0.4782, 0.3867, 1.0483], ["H", "4a", 0.4328, 0.2124, 0.6112], ["H", "4a", 0.4026, 0.4521, 0.0808], ["H", "4a", 0.3968, 0.0703, 0.7477], ["S", "4a", 0.2009, 0.3883, 0.1888], ["S", "4a", 0.2942, 0.2972, 0.5179], ["Cl", "4a", 0.1191, 0.0253, 0.926], ["Cl", "4a", 0.2016, 0.1622, 0.8553], ["Cl", "4a", 0.1934, 0.425, 0.5832], ["Cl", "4a", 0.2363, 0.1264, 0.2797]], "relaxed_in": "r²SCAN+rVV10", "starting_structure": "a measured one from the Crystallography Open Database"}, "ground_state": {"method": "r²SCAN+rVV10", "program": "dft", "energy_above_hull_meV_per_atom": 10, "band_gap_eV": 3.44, "magnetic_order": "none"}, "notes_on_the_results": {"notes": ["The gap with spin–orbit coupling is HSE06's, less the 0.01 eV that the coupling takes from the gap in r²SCAN on this structure."]}, "run_times": {"this_property": ["HSE06 single point with band energies (46 atoms, 10 k-points, bands at 7 k-points): 58 s on 32 vCPUs (Intel Xeon).", "r²SCAN single point (46 atoms, 15 k-points): 36 s on 4 vCPUs (Intel Xeon).", "r²SCAN single point (46 atoms, 60 k-points): 20 s on 16 vCPUs (AMD EPYC).", "r²SCAN single point with band energies, 2 runs (46 atoms, 15 k-points): 14 s (bands at 33 k-points) and 17 s (bands at 25 k-points) on 16 vCPUs (AMD EPYC).", "r²SCAN+SOC single point with band energies (46 atoms, 15 k-points, with a search for the band edges over many further k-points): 90 s on 16 vCPUs (AMD EPYC).", "Together these used 71 vCPU-minutes.", "Of these, the runs added for a study of the band edges with spin–orbit coupling (methods run: r²SCAN, r²SCAN+SOC) used 40 vCPU-minutes.", "A calculation may also rest on runs that weren't added for it."]}}